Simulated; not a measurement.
{"step": "H in the O vacancy → the vacancy + H on a nearby anion, in a cell of charge +1", "site": "a vacancy of O", "place": "4.9 Å into the amorphous InGa₃Zn₂O₈ from interface 1, amorphous InGa₃Zn₂O₈ under amorphous Al₂O₃", "stack": "amorphous Al₂O₃ on amorphous InGa₃Zn₂O₈", "series": ["the reactions of one O vacancy (at O75, a vacancy of O) in a stack of amorphous Al₂O₃ on amorphous InGa₃Zn₂O₈, by the reagent", "the step H in the O vacancy → the vacancy + H on a nearby anion, in a cell of charge +1, at the O vacancy of amorphous InGa₃Zn₂O₈ in a stack of amorphous Al₂O₃ on amorphous InGa₃Zn₂O₈, by its depth at interface 1, amorphous InGa₃Zn₂O₈ under amorphous Al₂O₃", "H in the O vacancy → the vacancy + H on a nearby anion, in a cell of charge +1, at the vacancy that O75 leaves in a stack of amorphous Al₂O₃ on amorphous InGa₃Zn₂O₈, and in stacks made from the same glass, by the channel's share of In among In and Ga"], "model": "The clean cell has 270 atoms and is 11.0 × 11.0 Å in the plane. It repeats 14 Å of amorphous InGa₃Zn₂O₈ and 11 Å of amorphous Al₂O₃, with no vacuum. The periodic stack has 14 Å of amorphous InGa₃Zn₂O₈ and 11 Å of amorphous Al₂O₃, with two abrupt interfaces and no hydrogen. Both glasses were melted and quenched together, with walls to keep their cations from mixing, on the learned potential NEP89, and then annealed on the learned potential PET-MAD, while a restraint kept the layers from polarising along the normal. This one was chosen from 8 that r²SCAN relaxed, by their energies, gaps, built-in fields and odd coordinations. It was quenched as InGaZnO₄, and Ga then replaced half of the In, evenly in depth and on the sites with fewer neighbours. r²SCAN aged it by keeping whichever of 1022 local disturbances lowered it, and relaxed its atoms and its period at a fixed area. The glass rearranged on that replacement, with atoms moving by up to 2.2 Å, so a site may have other neighbours than in the InGaZnO₄ stack. It is one model of many possible local structures.", "method": "Plane-wave PAW DFT in our DFT code, with waves that fade out about a cutoff of 510 eV and end at 561, the one k-point (¼, ¼, ¼) and 0.01 eV of Gaussian smearing. A model of springs sketched routes for this step, with its possible partners and the sides from which they meet. A learned potential followed those, and proposed 4 routes. The meta-GGA r²SCAN took a single point at each one's top, and relaxed the ends of the lowest 1, with all atoms free in a fixed lattice. It ran a climbing-image nudged elastic band of five inner images on 1 of them. The screened hybrid HSE06 then relaxed that route's ends and band again. The values in the double range-separated hybrid HISS are single points on HSE06's structures. A charge's periodic images are removed by this study's own solution of Komsa and Pasquarello's model for layered dielectrics. A band edge is the bulk's in the same functional, lined up by the potential in its layer. Every functional's start, top and end were solved with a search for lower electronic states. This is one step at one site of one model, and another mechanism can be lower. The energies have no vibrations, tunnelling or temperature.", "known_errors": "Against 10 measured activation energies of H₂'s reaction with dangling bonds and of the H's loss, with zero-point terms, HSE06 was 0.35 eV off on average (16% of their size). That missed our marks, but beat predicting no change between like cases. The others' mean misses were: HISS 0.36 eV (17%), r²SCAN 0.39 eV (18%). At the Si and Ge of a channel, its barriers counted from H₂ in the gas were on average 0.33 eV too low (21%), and its energies to free an H atom 0.48 eV too high (18%). Some of the measured barriers count from H₂ dissolved in the oxide, which could move that first error by 0.1 eV (6%) either way. Those are all in Si, SiGe, SiC or SiO₂, and no other material's, passivant's or step's energy was checked. In 162 cases drawn at random, a wider search from another seed found a top over 0.1 eV lower in r²SCAN for 11, by up to 1.05 eV (65% of its barrier). In 124 cases, VASP's r²SCAN barrier on the same structures differed by 0.01 eV on average (0.9%).", "notes": ["The two paths differ in whether Zn56–H271 and Ga29–O261 change, so some of the functionals' spread may come from that."], "conventions": "The reaction energy is the end's less the start's. Each is this route's own local minimum, with the reactants or the products side by side, and their lowest form can lie well under it. Atoms keep their numbers in the clean stack, but for added ones and the site's own H, which follow those, and z runs across the layers. Each near atom is given in one periodic image, so a bond may cross the cell's edge. An IAO charge is an atom's charge in our DFT code's intrinsic atomic orbitals. This thin cell's gap is wider than the bulk's, so it can hold a carrier on atoms that it would leave in a thick layer.", "bonds_in_HSE06": {"broken": ["In36–H271"], "formed": ["Ga3–O103", "Ga29–O261", "In33–O224", "Zn56–O241", "O237–H271"]}, "barrier_eV": {"HSE06": 0.74, "HISS": 1.01, "r²SCAN": 0.73}, "reverse_barrier_eV": {"HSE06": 0.68, "HISS": 0.58, "r²SCAN": 0.73}, "reaction_energy_eV": {"HSE06": 0.06, "HISS": 0.42, "r²SCAN": -0.01}, "agreement_of_the_functionals": {"spread_of_the_barrier": "0.28 eV, or 38% of HSE06's barrier", "all_give_the_reaction_energy_one_sign": false}, "paths": {"HSE06": {"distance_along_it_angstrom": [0.0, 1.29, 2.18, 3.26, 4.21, 5.08, 6.27], "uncorrected_energy_eV": [0.0, 0.74, 0.12, 0.13, 0.24, 0.1, 0.05], "lengths_angstrom": {"Ga3–O103": [2.86, 2.78, 2.8, 2.6, 2.56, 2.56, 2.18], "Ga29–O261": [2.56, 2.14, 2.09, 2.08, 2.09, 2.14, 2.23], "In33–O224": [2.95, 3.07, 3.23, 3.17, 3.11, 2.95, 2.44], "In36–H271": [1.77, 2.05, 2.69, 3.19, 3.54, 4.15, 4.4], "Zn56–O241": [2.75, 2.67, 2.81, 2.71, 2.51, 2.3, 2.19], "Zn56–H271": [2.32, 2.42, 2.5, 2.44, 2.23, 2.36, 2.39], "O237–H271": [2.98, 2.76, 2.45, 1.83, 1.01, 0.97, 0.96]}}, "r²SCAN": {"distance_along_it_angstrom": [0.0, 1.31, 2.28, 3.25, 4.33, 5.35, 6.52], "uncorrected_energy_eV": [0.0, 0.72, 0.2, 0.18, 0.38, 0.12, -0.01], "lengths_angstrom": {"Ga3–O103": [2.91, 2.81, 2.82, 2.65, 2.23, 2.27, 2.12], "In33–O224": [2.84, 3.05, 3.21, 3.16, 2.98, 2.79, 2.31], "In36–H271": [1.84, 2.07, 2.76, 3.26, 3.43, 4.03, 4.42], "Zn56–O241": [2.66, 2.63, 2.77, 2.71, 2.33, 2.21, 2.16], "Zn56–H271": [1.92, 2.39, 2.45, 2.44, 2.29, 2.31, 2.38], "O237–H271": [2.91, 2.74, 2.35, 1.79, 1.19, 0.97, 0.97]}}}, "hydrogen's_vibrations_in_r²SCAN": {"moving_atoms_with_all_others_held": ["H271"], "harmonic_modes_per_cm": {"start": [558, 838, 1419], "top": ["1194i", 800, 966], "end": [728, 854, 3603]}, "zero_point_energy_to_add_eV": {"barrier": {"H": -0.065, "D": -0.046}, "reverse_barrier": {"H": -0.212, "D": -0.15}, "reaction_energy": {"H": 0.147, "D": 0.104}}}, "rates": {"about": "Estimates as (kT/h) exp(−barrier/kT), with any zero-point term above, and with no entropy or tunnelling. They are for atoms that already lie as at that end, so the supply of a reactant isn't in them. A barrier under 0.15 eV has none, nor has a path with no top between its ends, or an end that is held or that lies over a dip. The isotope ratio is from the harmonic partition functions of the modes above. An error of 0.1 eV is a factor of 18 at 125 °C, and of 6 at 400 °C.", "forward at 125 °C": {"log10_per_second": {"HSE06": 4.4, "HISS": 1.0, "r²SCAN": 4.5}, "spread_in_decades": 3.5, "rate_over_that_with_D_for_every_moving_H": 1.9}, "forward at 400 °C": {"log10_per_second": {"HSE06": 8.1, "HISS": 6.1, "r²SCAN": 8.2}, "spread_in_decades": 2.1, "rate_over_that_with_D_for_every_moving_H": 1.6}, "reverse at 125 °C": {"log10_per_second": {"HSE06": 7.0, "HISS": 8.3, "r²SCAN": 6.4}, "spread_in_decades": 1.9, "rate_over_that_with_D_for_every_moving_H": 6.3}, "reverse at 400 °C": {"log10_per_second": {"HSE06": 9.6, "HISS": 10.4, "r²SCAN": 9.3}, "spread_in_decades": 1.1, "rate_over_that_with_D_for_every_moving_H": 3.0}}, "electrons_in_HSE06": {"gap of amorphous InGa₃Zn₂O₈, eV": 2.86, "start": {"iao_charges": {"H271": -0.21, "Ga6": 1.04, "Zn56": 1.52, "In36": 1.02, "O237": -1.15}, "localised orbitals over the valence edge of amorphous InGa₃Zn₂O₈": [{"eV": -0.21, "spin": "both", "filling": 1.0, "largest_shares": {"H271": 0.16, "O224": 0.13, "O112": 0.1, "O130": 0.05}}]}, "top": {"iao_charges": {"H271": 0.07, "Ga6": 1.05, "Zn56": 1.51, "In36": 0.78, "O237": -1.15}, "localised orbitals over the valence edge of amorphous InGa₃Zn₂O₈": [{"eV": 1.17, "spin": "both", "filling": 1.0, "largest_shares": {"H271": 0.24, "O224": 0.17, "In36": 0.16, "O245": 0.06}}]}, "end": {"iao_charges": {"H271": 0.38, "Ga6": 0.98, "Zn56": 1.51, "In36": 0.65, "O237": -0.93}, "localised orbitals over the valence edge of amorphous InGa₃Zn₂O₈": [{"eV": 1.62, "spin": "both", "filling": 1.0, "largest_shares": {"In36": 0.35, "O245": 0.07, "O206": 0.07, "O242": 0.07}}]}}, "ends_in_HSE06": {"start": [{"atom": "H271", "bonds_angstrom": {"In36": 1.771}}, {"atom": "Ga6", "bonds_angstrom": {"O224": 1.833, "O266": 1.836, "O85": 1.848, "O258": 1.899}, "bond_angles_degrees": [94.3, 97.1, 100.8, 102.8, 118.1, 137.2]}, {"atom": "Zn56", "bonds_angstrom": {"O237": 1.868, "O90": 1.943, "O206": 1.996}, "bond_angles_degrees": [104.5, 113.2, 120.9]}, {"atom": "In36", "bonds_angstrom": {"H271": 1.771, "O261": 2.111, "O206": 2.214, "O245": 2.25, "O242": 2.263, "O70": 2.414}}, {"atom": "O237", "bonds_angstrom": {"Zn56": 1.868, "Zn54": 1.943, "In33": 2.009}, "bond_angles_degrees": [108.6, 116.9, 120.3]}], "end": [{"atom": "H271", "bonds_angstrom": {"O237": 0.964}}, {"atom": "Ga6", "bonds_angstrom": {"O266": 1.831, "O85": 1.87, "O224": 1.893, "O258": 1.944}, "bond_angles_degrees": [92.5, 95.9, 97.0, 98.2, 112.1, 150.1]}, {"atom": "Zn56", "bonds_angstrom": {"O90": 1.963, "O206": 1.965, "O237": 2.046, "O241": 2.194}, "bond_angles_degrees": [76.6, 90.5, 106.0, 108.7, 110.9, 154.7]}, {"atom": "In36", "bonds_angstrom": {"O245": 2.288, "O206": 2.314, "O242": 2.437, "O261": 2.472}, "bond_angles_degrees": [72.4, 79.6, 87.2, 98.9, 123.6, 144.0]}, {"atom": "O237", "bonds_angstrom": {"H271": 0.964, "Zn56": 2.046, "Zn54": 2.089, "In33": 2.17}, "bond_angles_degrees": [99.0, 101.1, 102.8, 110.8, 113.3, 125.2]}]}, "near_atoms_in_HSE06_angstrom": {"start": {"H271": [0.29, -0.51, 0.3], "O224": [-0.77, 1.52, -0.23], "In36": [1.1, -2.07, 0.13], "Zn56": [2.09, 0.86, 0.79], "Ga6": [-2.13, 0.74, 0.73], "In33": [1.02, 0.47, -2.31], "O237": [2.09, 1.51, -0.96], "O243": [-0.99, 0.03, -2.65], "O206": [2.7, -0.99, 1.21], "O242": [1.94, -1.48, -1.88], "O85": [-2.51, -0.93, 1.43], "O245": [-0.88, -3.1, 0.46], "Ga13": [-2.53, -2.33, 0.19], "O241": [0.79, 3.1, 1.74], "In38": [-0.85, 3.53, 0.59], "O112": [1.18, 0.16, 3.82], "Zn59": [0.85, 2.03, 3.46], "O90": [3.09, 1.99, 2.02], "O261": [1.8, -4.03, -0.22], "Ga29": [-0.65, -4.44, -0.87], "Zn54": [3.75, 2.09, -1.79], "Ga30": [4.42, -1.53, 0.92], "O247": [1.88, 0.88, -4.13], "Ga2": [2.51, 3.69, 1.68], "O110": [0.05, 4.86, -1.04], "Ga3": [-2.58, 2.12, 3.62], "O127": [4.53, 0.42, -2.49], "O265": [3.03, 3.77, -2.69], "O72": [3.09, 4.66, 0.21], "In21": [2.04, 5.24, -1.6], "O103": [-5.07, 2.72, 2.36]}, "top, those over 0.1 Å from the start": {"H271": [0.0, 0.0, 0.0], "O224": [-0.74, 1.18, -0.06], "In36": [0.91, -1.84, 0.08], "Ga6": [-2.27, 0.68, 0.82], "In33": [1.09, 0.4, -2.4], "O85": [-2.64, -0.99, 1.46], "O245": [-0.95, -3.05, 0.53], "In38": [-0.89, 3.52, 0.7], "O261": [1.52, -4.05, -0.21], "Ga29": [-0.52, -4.41, -0.74], "O247": [1.95, 0.84, -4.2], "O110": [-0.03, 4.78, -1.06], "In21": [1.95, 5.14, -1.63]}, "end, those over 0.1 Å from the start": {"H271": [1.71, 2.38, -0.82], "O224": [-0.58, 1.44, -0.49], "In36": [0.81, -1.79, 0.25], "Zn56": [2.15, 0.97, 1.07], "Ga6": [-1.84, 0.52, 0.58], "In33": [0.86, 0.4, -2.16], "O237": [2.2, 1.55, -0.9], "O243": [-1.11, -0.07, -2.7], "O206": [2.69, -0.91, 1.26], "O85": [-2.48, -1.06, 1.35], "O245": [-0.94, -3.24, 0.54], "Ga13": [-2.55, -2.48, 0.13], "O241": [1.0, 2.77, 1.59], "In38": [-0.76, 3.42, 0.58], "Zn59": [0.72, 2.04, 3.49], "O90": [3.46, 2.1, 1.99], "O261": [1.65, -4.07, -0.19], "Ga29": [-0.46, -4.51, -0.78], "Zn54": [3.91, 2.11, -1.95], "O247": [1.75, 0.88, -3.99], "Ga2": [2.62, 3.69, 1.71], "O110": [0.16, 4.74, -1.0], "Ga3": [-2.71, 2.14, 3.44], "O72": [3.14, 4.52, 0.16], "In21": [2.15, 5.28, -1.58], "O103": [-4.6, 2.61, 2.46]}}, "run_times": ["r²SCAN relaxation in our DFT code (270 atoms): 85 s on 16 vCPUs (AMD EPYC).", "r²SCAN single point with a search for lower states in our DFT code, 4 runs (270 atoms): 137 to 229 s each on 16 vCPUs (AMD EPYC).", "sketches of the reaction's routes from a model of springs: 5 s on 2 vCPUs (AMD EPYC).", "searches for saddles and their ends with a learned potential, and not DFT (270 atoms): 29 s on one shared H100.", "r²SCAN single point in our DFT code, 4 runs (270 atoms): 59 to 69 s each on 16 vCPUs (AMD EPYC).", "r²SCAN relaxation of a reaction's end in our DFT code, 2 runs (270 atoms): 174 to 222 s each on 16 vCPUs (AMD EPYC).", "r²SCAN elastic band in our DFT code (270 atoms): 1,103 s on 16 vCPUs (AMD EPYC).", "HSE06 relaxation in our DFT code (270 atoms): 25 s on one H200.", "HSE06 single point with a search for lower states in our DFT code (270 atoms): 588 s on 32 vCPUs (AMD EPYC).", "HSE06 relaxation of a reaction's end in our DFT code (270 atoms): 21 s on one H100.", "HSE06 relaxation of a reaction's end in our DFT code (270 atoms): 23 s on one H200.", "HSE06 elastic band in our DFT code (270 atoms): 107 s on one H100.", "HSE06 single point with a search for lower states in our DFT code, 2 runs (270 atoms): 41 to 48 s each on one H200.", "HSE06 single point with a search for lower states in our DFT code (270 atoms): 39 s on one H100.", "HISS single point with a search for lower states in our DFT code (270 atoms): 56 s on one H200.", "HISS single point with a search for lower states in our DFT code (270 atoms): 559 s on 32 vCPUs (AMD EPYC).", "HISS single point with a search for lower states in our DFT code, 2 runs (270 atoms): 57 to 69 s each on one H100.", "r²SCAN displacements of hydrogen in our DFT code, 3 runs (270 atoms): 219 to 297 s each on 16 vCPUs (AMD EPYC)."]}